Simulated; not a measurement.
{"formula": "MnPtAl", "space_group": "P6_3/mmc", "property": "relaxed structure and formation energy", "method": {"name": "r²SCAN", "program": "our DFT code", "known_error": "On magnetic metals in our tests, it missed measured formation enthalpies by 0.08 eV per atom and volumes by 2% on average."}, "notes": ["A learned potential took the relaxation's first steps, and DFT finished it. No distortion of lower symmetry was looked for, except any that an order of spins or orbitals brings, so the crystal may be unstable against one.", "The values with spin–orbit coupling rest on a further run, with no atom moved and the spins started along c. All the others leave it out. In our tests on six compounds, our DFT code and VASP differed by 0.01 eV per atom on average in the coupling's effect on the formation energy.", "The hull is built from a list of measured and predicted phases of these elements, in the same method. Most of those were relaxed by a learned potential and then loosely by DFT, which in a few left the potential's cell as it was.", "In our tests the cohesive energies of 22 transition metals missed by 0.4 eV per atom on average, and a compound carries its elements' errors in proportion.", "The states at the Fermi level are averaged over about 0.1 eV.", "The formation energy is relative to antiferromagnetic δ-Mn (lower in r²SCAN than its usual form), fcc Pt and fcc Al.", "Our list of phases has no other structure of this formula, so none was compared.", "r²SCAN can give a metal moments that are too large, or that the real one lacks, and can choose the wrong order.", "r²SCAN's large moments on Mn made several metals' volumes over 5% too large in our tests."], "values": {"formation_energy_eV_per_atom": -0.828, "energy_above_hull_meV_per_atom": 0, "cohesive_energy_eV_per_atom": 5.0, "band_gap_eV": 0.0, "states_at_fermi_level_per_eV_per_atom": 0.31, "unenhanced_sommerfeld_coefficient_mJ_per_K2_per_mol_of_atoms": 0.73, "density_g_per_cm3": 10.3, "volume_Å3_per_atom": 14.88, "magnetic_order": "ferromagnetic", "kind_of_order_is_decided_in_this_method": true, "net_moment_μB_per_formula_unit": 4.01, "formation_energy_with_spin_orbit_eV_per_atom": -0.811, "band_gap_with_spin_orbit_eV": 0.0, "states_at_fermi_level_with_spin_orbit_per_eV_per_atom": 0.32, "dimensions_of_bonding": 3, "is_polar": false, "nearest_neighbours_Å": {"Pt–Al": 2.5, "Mn–Mn": 2.75}, "neighbours": {"Mn": "2 Mn at 2.75 Å, 6 Pt at 2.85 Å and 6 Al at 2.85 Å", "Pt": "5 Al (3 at 2.50 and 2 at 2.75 Å) and 6 Mn at 2.85 Å", "Al": "5 Pt (3 at 2.50 and 2 at 2.75 Å) and 6 Mn at 2.85 Å"}, "shortest_distances_of_other_pairs_Å": {"Pt–Pt": 3.72, "Al–Al": 3.72}, "lowest_mixture_of_other_formulas": [{"formula": "Pt2Al3", "space_group": "P-3m1", "share_of_atoms": 0.556, "formation_energy_eV_per_atom": -1.083, "structure_is_from": "the Materials Project"}, {"formula": "Mn3Pt", "space_group": "P-4m2", "share_of_atoms": 0.444, "formation_energy_eV_per_atom": -0.468, "structure_is_from": "the Materials Project"}], "energy_above_that_mixture_meV_per_atom": -19}, "structure": {"cell": {"a": 4.328, "c": 5.506}, "sites": [["Mn", "2a", 0, 0, 0], ["Pt", "2c", "1/3", "2/3", 0.25], ["Al", "2d", "1/3", "2/3", 0.75]], "relaxed_in": "r²SCAN", "before_relaxation": {"source": "a calculated one from the Materials Project", "space_group": "P6_3/mmc", "cell": {"a": 4.345, "c": 5.451}, "sites": [["Mn", "2a", 0, 0, 0], ["Pt", "2c", "1/3", "2/3", 0.25], ["Al", "2d", "1/3", "2/3", 0.75]]}}, "measured": ["The measured magnetic order is antiferromagnetic, by neutron diffraction (Brück et al., Journal of Magnetism and Magnetic Materials, 1996).", "The measured Néel temperature is 300 K, by neutron diffraction (Brück et al., Journal of Magnetism and Magnetic Materials, 1996).", "The measured direction of the moments is in the basal plane, below 300 K, by neutron diffraction (Brück et al., Journal of Magnetism and Magnetic Materials, 1996).", "A real order can be non-collinear, or repeat over a longer distance than any of the few arrangements that are calculated."], "notes_on_the_results": {"notes": ["The relaxed crystal is itself among the listed phases, one from the Materials Project, and the Materials Project or the COD lists a sample in its space group."]}, "run_times": {"relaxation_and_ground_state": ["Our DFT code, r²SCAN single point, 13 runs (spin-polarised): from 9 s (6 atoms, 567 k-points, light settings) to 1.7 min (12 atoms, 720 k-points) on 4 vCPUs, summing to 6.9 min.", "Our DFT code, r²SCAN single point, 4 runs (spin-polarised, light settings): from 9 s (12 atoms, 350 k-points) to 22 s (24 atoms, 252 k-points) on 16 vCPUs (AMD EPYC), summing to 57 s.", "Our DFT code, r²SCAN relaxation, 2 runs (spin-polarised): 41 s (6 atoms, 567 k-points, 6 steps) and 8.8 min (12 atoms, 324 k-points, 4 steps) on 4 vCPUs.", "Our DFT code, r²SCAN relaxation (12 atoms, 224 k-points, spin-polarised, 5 steps): 25 s on 16 vCPUs (AMD EPYC).", "Our DFT code, r²SCAN single point with band energies (6 atoms, 1,440 k-points, bands at 201 k-points, spin-polarised): 44 s on 4 vCPUs (Intel Xeon 6975P-C).", "Our DFT code, r²SCAN single point with density of states (6 atoms, 294 k-points, 2,352-point k-mesh for the density of states, spin-polarised): 15 s on 4 vCPUs (AMD EPYC).", "Our DFT code, r²SCAN+SOC single point with density of states (6 atoms, 294 k-points, 2,352-point k-mesh for the density of states): 22 s on 16 vCPUs (AMD EPYC).", "Together these used 97 vCPU-minutes."]}}